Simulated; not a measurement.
{"formula": "Sc3IrGa2AlGe2", "space_group": "Amm2", "property": "optical response and colour of a metal", "method": {"name": "r²SCAN", "program": "dft", "known_error": "In our tests on 21 metals, its reflectance near 633 nm missed the measured one by 4 percentage points in the median, but by 19 to 28 in copper, TiN and AuAl₂, and in an earlier test by 38 in VN."}, "notes": ["The spectrum is that of independent particles, without local fields or spin–orbit coupling. The free electrons' damping isn't calculated, but taken as 0.1 eV. The transitions between bands are smeared by 0.1 eV, and their lifetimes, which would smooth peaks and dips, are left out.", "A reflectance is a flat surface's at normal incidence, and the colour is that of its mirror reflection in daylight. They and ε are means over polarisations. The film is free-standing and has that mean ε, and the sunlight is AM1.5G. The sphere is far smaller than the wavelength, and a value for a range is a mean over photon energy.", "The lowest plasmon is taken as the first energy at which ε₁ rises through zero with an ε₂ under 2, or under 5 if that zero is sharp. The strongest peak of energy loss can lie far higher. Over 8 eV ε₁ often grazes zero, so the plasmon can be many eV wide, and another zero could have counted. Its energy hasn't been tested against measurement."], "values": {"unscreened_plasma_energy_of_free_electrons_eV": 2.83, "least_unscreened_plasma_energy_over_polarisations_eV": 2.69, "polarisation_of_plasmon_and_onset": "along a", "lowest_plasmon_eV": 16.32, "interband_onset_eV": null, "reflectance_percent": {"450 nm": 51, "550 nm": 50, "633 nm": 48, "650 nm": 48}, "permittivity_at_633_nm": {"ε1": 15, "ε2": 19}, "interband_ε2": {"0.5 eV": 16, "0.75 eV": 6.3, "1 eV": 9.5, "1.25 eV": 21, "1.5 eV": 18, "2 eV": 20, "3 eV": 20, "5 eV": 10}, "colour_CIELAB": {"L*": 75, "a*": 1, "b*": -2, "C*": 2}, "sunlight_absorbed_by_an_opaque_piece_percent": 52, "daylight_through_a_10_nm_film_percent": 21, "width_of_hyperbolic_range_eV": 0.0, "absorption_of_a_small_sphere_in_water_um2_per_um3": {"400 to 700 nm": 8.8, "700 to 1350 nm": 3.4}, "mean_interband_ε2_from_800_to_2500_nm": 13}, "structure": {"cell": {"a": 4.062, "b": 11.586, "c": 6.636}, "sites": [["Sc", "2a", 0, 0, 0], ["Sc", "4d", 0, 0.207, 0.3826], ["Ir", "2a", 0, 0, 0.5838], ["Ga", "4e", 0.5, 0.1212, 0.7063], ["Al", "2b", 0.5, 0, 0.355], ["Ge", "4e", 0.5, 0.1648, 0.0896]], "relaxed_in": "r²SCAN", "starting_structure": "a calculated one from the Open Quantum Materials Database"}, "ground_state": {"method": "r²SCAN", "program": "dft", "energy_above_hull_meV_per_atom": 0, "magnetic_order": "none"}, "notes_on_the_results": {"notes": ["The free electrons' plasma energy is 2.83 eV (3.1 along a, 2.7 along b and 2.7 along c). The plasmon is given for light polarised along a, where the crystal conducts best. That polarisation's ε₁ first rises through zero at 0.68 eV, but with an ε₂ of 8.9 that is too damped to count as a plasmon. The lowest zero that is sharp, or has little loss, is the plasmon at 16.32 eV.", "Up to 8 eV, the mean ε₂ of the transitions between bands has a local peak of 24 at 2.8 eV. For light polarised along a, the ε₂ of the transitions between bands is already over 1 at 0.3 eV, the lowest energy that is looked at, so no onset is given. A clear window, in which it stays under 1 just above the plasmon, is looked for only where the plasmon lies under 5 eV.", "Between 0.5 and 5 eV, a small sphere of it in water absorbs with its most prominent peak at 0.65 eV, where its cross-section for each volume is 6.2 μm² per μm³ and ε is −2.5 + 9.9i for the polarisation that absorbs most. By 5 eV that cross-section has risen further, to 53. The sphere's plasmon needs ε₁ near −3.5 and a small ε₂.", "From 3.68 eV to 3.87 eV, ε₁ is negative for one polarisation and positive for another. But to count as hyperbolic it has to be larger in size than ε₂ in both, and no such range is 0.05 eV wide. Within that stretch it comes nearest at 3.78 eV, where ε is 0.88 + 17i along a, −1.1 + 20i along b and 0.56 + 20i along c."]}, "run_times": {"this_property": ["r²SCAN single point with independent-particle optics (9 atoms, 420 k-points, 67 empty bands): 33 min on 4 vCPUs (AMD EPYC)."]}}